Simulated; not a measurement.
{"formula": "Mg2Cd3Se5", "space_group": "I-4m2", "property": "Bader charges", "method": {"name": "r²SCAN+rVV10, with Bader's analysis of the density", "program": "our DFT code", "known_error": "In our tests on over 100 crystals, our DFT code's and VASP's mean charges of an element differed by 0.01 e in the median, and by about 0.3 e at most, in perchlorates, where our DFT code's match a calculation with all the electrons."}, "notes": ["Sites are numbered by element in the order of the structure's list, and are given only where an element's atoms differ by 0.05 e or more.", "A Bader charge is not an oxidation state: in a salt it's usually smaller, and in an alloy it also counts how the atoms share the space.", "Our own script averages the atoms' charges, and gives any maximum of the density on a bond between two like atoms of a non-metal or metalloid to those atoms.", "The remaining notes are on the crystal's structure and ground state.", "The gap in r²SCAN+rVV10 is typically 20 to 30% too narrow, by our tests."], "values": {"mean_charges_e": {"Mg": 1.65, "Cd": 0.81, "Se": -1.15}, "charges_of_unlike_sites_e": {"Se1": -0.82, "Se2": -1.23, "Se3": -1.23}, "mean_basin_volumes_Å3": {"Mg": 6.8, "Cd": 22.0, "Se": 38.9}}, "structure": {"cell": {"a": 4.27, "c": 30.065}, "sites": [["Mg", "4e", 0, 0, 0.4008], ["Cd", "2a", 0, 0, 0], ["Cd", "4e", 0, 0, 0.1984], ["Se", "2c", 0, 0.5, 0.25], ["Se", "4f", 0, 0.5, 0.0519], ["Se", "4f", 0, 0.5, 0.6466]], "relaxed_in": "r²SCAN+rVV10", "starting_structure": "a calculated one, made by putting other elements into a structure from the Materials Project or the Crystallography Open Database and relaxing it with the learned potential PET-OMat"}, "ground_state": {"method": "r²SCAN+rVV10", "program": "our DFT code", "energy_above_hull_meV_per_atom": 12, "magnetic_order": "none"}, "run_times": {"this_property": ["Our DFT code, r²SCAN+rVV10 single point with Bader charges (10 atoms, 144 k-points): 51 s on 4 vCPUs (AMD EPYC)."]}}